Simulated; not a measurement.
{"material": "amorphous SiO₂/largely crystalline HfO₂ with an oxide layer of 75% V and 25% Zr", "family": "dipole layers between amorphous silica and largely crystalline hafnia", "design": {"dopant": "Zr", "codopant": "V", "share": 75}, "added_cations_1e14_per_cm2": {"V": 5.44, "Zr": 1.81}, "method": "Learned potentials made this structure. NEP89 quenched the two films, and PET-MAD relaxed them, and then, with every mass set to 25 u, melted the middle of the stack at 5000 K, held it at 3200 K for 4.5 ps, cooled it to 1400 K in 9 ps and then to 100 K, and relaxed it. r²SCAN at 500 eV (PAW, Γ point, dipole correction) then relaxed it for up to 12 steps, towards 0.12 eV/Å. Atoms tagged 0 stayed where the potentials put them, and those tagged 2 moved as one body. The undoped stacks' and crystalline oxides' values were calculated beforehand in the DFT code, with the same PAW files. A threshold shift is the vacuum step of a blank, which is the same stack with a layer of HfO₂, less this stack's.", "check_against_measurements": "This method missed its check: for six elements, differences between mean shifts were 0.32 V off, where 0.25 was allowed and predicting no change gives 0.44. That supports a large change's direction, and not its size. The other quantities are unchecked. No measured shift was compared for V. No measured shift was compared for Zr.", "limits": "There is no silicon channel, gate metal or fixed charge, and the layer was put at the interface by hand. The potentials have no explicit long-range electrostatics. PET-MAD's energies favour large dipoles more than r²SCAN's do, so it probably exaggerates differences between layers. The slab's free faces can set its gap. The melt's height is fixed by an assumed volume for each oxide, which the added thickness mostly repeats.", "note": "This is one small glass. Its step scatters from glass to glass by 0.6 to 1.2 V, depending on the layer, so only the mean of many is a prediction. A state's shares are as the DFT code divides it among the atoms, and another division would give other shares.", "zero_of_the_shifts": "The blank only adds HfO₂ to HfO₂, which should shift nothing, yet its vacuum step lies 0.26 ± 0.05 V from that of the stack with no layer, for an unknown cause. So the zero of these shifts is unsure by about that much, and those from the blank were mostly more negative than the measured ones. This layer's mean shift is negative from the blank and positive from the stack with no layer, so the calculation doesn't show which way it moves a threshold.", "threshold_shift_of_all_cells_V": {"mean": -0.141, "standard_error": 0.065, "cells": 125, "mean_from_the_stack_with_no_layer": 0.126}, "r2SCAN": {"vacuum_step_hafnia_less_silica_eV": -0.425, "slab_gap_eV": 2.287, "highest_filled_state_shares": {"O": 0.95, "Si": 0.0, "Hf": 0.05, "V": 0.0, "Zr": 0.0}, "lowest_empty_state_shares": {"O": 0.26, "Si": 0.0, "Hf": 0.04, "V": 0.7, "Zr": 0.0}, "threshold_shift_V": -0.992, "largest_force_left_eV_per_angstrom": 0.073, "dopants": {"V": {"effective_coordination_number": 3.91, "oxygen_bond_angstrom": 1.717, "share_of_its_oxygens_on_Si": 0.21, "share_of_its_oxygens_on_Hf": 0.58}, "Zr": {"effective_coordination_number": 4.65, "oxygen_bond_angstrom": 2.033, "share_of_its_oxygens_on_Si": 0.1, "share_of_its_oxygens_on_Hf": 0.7}}, "Si_O_Si_bridges": 44, "oxygens_on_one_Si": 8, "O_O_bonds": 0}, "structure_from_the_learned_potentials": {"cell_angstrom": [10.5, 10.5, 30.0], "elements": "O O O O O O Si O O O O O Si Si O O Si O O Si O O Si Si O O O Si O Si Si O O O O O Si O O O Si O O Si Si Si O Si Si Si Si Si O O Si Si O O O O O Si O O Si O O O O O O O Hf O Hf Hf O Hf Hf Hf O Hf O O O O O O O Hf Hf O Hf Hf O O O O Hf O O O Hf O O O O Hf O O O O O Hf O O O Hf Hf Hf O Hf O O O Hf Hf O O O O O O O O O O Hf Hf O O O Hf O O O O O O O V O Zr O V V V O O V O O O V Zr O O O O O O", "tags": "110111010000111101000011111101010110011010100010111110011111100110000001211121212222122121212111212211212112111221112111122221221122122221211122111111111111111111111111111", "positions_angstrom": [[6.858, 2.363, 12.125], [1.144, 1.632, 12.067], [5.738, 10.232, 6.409], [2.911, 2.002, 15.04], [2.345, 5.262, 11.036], [4.238, 1.337, 10.856], [6.43, 6.566, 7.637], [3.87, 6.011, 13.085], [1.25, 0.537, 7.522], [0.655, 1.933, 5.402], [3.642, 8.702, 6.847], [6.142, 5.999, 9.159], [3.664, 3.199, 14.315], [6.169, 5.893, 10.774], [10.074, 1.313, 9.208], [4.568, 9.418, 10.881], [0.728, 7.141, 8.038], [2.349, 2.182, 9.317], [9.621, 7.134, 5.492], [8.644, 1.46, 8.376], [10.139, 5.967, 7.796], [3.02, 0.403, 5.729], [3.655, 4.837, 11.938], [9.178, 9.672, 12.332], [7.706, 5.885, 11.379], [9.294, 3.016, 11.72], [10.49, 6.405, 11.782], [8.641, 0.544, 14.899], [0.461, 9.756, 5.296], [4.07, 7.9, 10.693], [0.999, 1.764, 8.559], [5.103, 4.688, 11.178], [2.16, 6.698, 7.386], [0.955, 7.234, 9.608], [8.538, 0.466, 11.606], [4.944, 6.432, 6.923], [1.363, 0.512, 5.906], [7.81, 2.209, 9.602], [8.641, 8.32, 11.662], [7.773, 0.113, 8.15], [3.283, 0.897, 9.62], [8.379, 9.39, 5.98], [5.244, 2.832, 14.179], [7.14, 9.61, 7.037], [4.124, 10.233, 6.787], [3.674, 7.267, 7.558], [5.443, 0.382, 13.033], [10.28, 2.947, 6.387], [1.43, 6.633, 11.024], [8.909, 6.761, 12.114], [1.57, 0.084, 11.799], [8.125, 2.006, 11.188], [2.996, 9.422, 20.345], [0.056, 8.493, 7.443], [9.87, 8.713, 5.99], [4.315, 0.108, 11.937], [0.301, 9.671, 12.205], [2.902, 10.344, 12.702], [2.61, 7.726, 11.435], [8.743, 9.665, 13.975], [2.584, 0.981, 18.98], [9.252, 5.818, 6.439], [8.962, 2.128, 6.925], [5.372, 7.182, 11.334], [6.173, 1.77, 13.451], [9.746, 4.379, 5.796], [3.961, 7.389, 9.153], [6.796, 8.162, 7.7], [7.65, 5.815, 6.845], [4.055, 0.388, 8.28], [0.745, 3.134, 7.702], [2.09, 10.397, 10.245], [5.235, 6.538, 23.173], [10.207, 1.735, 18.923], [3.029, 1.404, 16.942], [8.681, 5.394, 19.407], [5.234, 2.654, 24.647], [7.097, 8.178, 20.564], [3.484, 3.95, 24.277], [1.78, 7.81, 16.55], [1.735, 2.655, 24.649], [6.986, 9.201, 24.274], [10.485, 0.171, 22.888], [6.984, 2.7, 22.692], [0.738, 1.131, 16.57], [5.237, 7.906, 24.644], [5.234, 10.347, 24.699], [10.254, 6.767, 19.062], [3.483, 2.7, 22.692], [1.475, 5.531, 18.917], [3.485, 9.201, 24.274], [8.689, 1.45, 21.05], [6.982, 3.95, 24.276], [0.104, 2.922, 20.578], [5.379, 7.064, 21.031], [9.271, 3.119, 16.474], [3.485, 0.172, 22.885], [1.896, 3.898, 20.237], [8.733, 6.537, 23.174], [10.488, 7.951, 22.688], [1.602, 5.928, 17.028], [7.084, 9.653, 19.233], [10.485, 9.198, 24.276], [1.638, 1.587, 21.152], [3.486, 5.423, 22.887], [6.981, 8.246, 16.334], [5.238, 1.473, 21.043], [1.734, 6.536, 23.172], [8.73, 3.977, 20.854], [8.865, 9.236, 20.909], [5.023, 3.873, 20.45], [8.735, 7.906, 24.645], [8.734, 10.347, 24.704], [6.876, 2.847, 20.565], [6.986, 4.366, 19.056], [0.337, 9.691, 19.412], [10.486, 2.698, 22.694], [6.658, 1.386, 16.986], [10.465, 7.996, 20.588], [3.456, 2.41, 20.45], [4.899, 0.704, 16.752], [5.236, 1.287, 23.174], [3.486, 7.95, 22.69], [1.734, 5.096, 24.7], [5.234, 5.096, 24.701], [5.028, 4.481, 18.493], [1.734, 1.287, 23.176], [8.736, 2.656, 24.649], [7.335, 7.02, 18.879], [4.083, 2.775, 18.287], [8.731, 5.096, 24.703], [6.983, 5.423, 22.887], [1.697, 6.779, 20.961], [6.988, 7.951, 22.689], [1.734, 7.905, 24.643], [6.987, 0.175, 22.886], [1.736, 10.346, 24.702], [3.589, 7.476, 20.261], [10.484, 3.95, 24.278], [2.108, 7.869, 18.628], [3.569, 5.739, 19.133], [8.689, 6.749, 21.028], [8.737, 1.288, 23.177], [10.482, 5.423, 22.889], [3.499, 4.533, 15.249], [2.449, 9.812, 17.174], [8.478, 5.786, 16.695], [7.822, 4.261, 14.521], [0.578, 3.857, 13.618], [10.369, 8.265, 16.175], [6.121, 7.486, 17.649], [10.289, 4.276, 18.879], [8.727, 7.499, 15.549], [9.748, 1.51, 14.225], [7.949, 4.203, 16.093], [3.162, 6.191, 14.669], [0.214, 2.464, 17.353], [3.692, 7.436, 15.691], [6.469, 3.365, 16.702], [10.46, 2.564, 12.973], [5.59, 5.988, 17.141], [7.272, 1.7, 18.866], [1.696, 3.226, 17.428], [2.066, 9.814, 18.967], [8.756, 0.223, 19.492], [7.186, 1.307, 14.664], [3.255, 3.506, 12.765], [8.753, 6.776, 13.726], [4.902, 8.158, 18.598], [1.597, 6.673, 14.538], [8.422, 0.326, 16.488]]}, "structure_after_r2SCAN": {"cell_angstrom": [10.5, 10.5, 30.0], "elements": "O O O O O O Si O O O O O Si Si O O Si O O Si O O Si Si O O O Si O Si Si O O O O O Si O O O Si O O Si Si Si O Si Si Si Si Si O O Si Si O O O O O Si O O Si O O O O O O O Hf O Hf Hf O Hf Hf Hf O Hf O O O O O O O Hf Hf O Hf Hf O O O O Hf O O O Hf O O O O Hf O O O O O Hf O O O Hf Hf Hf O Hf O O O Hf Hf O O O O O O O O O O Hf Hf O O O Hf O O O O O O O V O Zr O V V V O O V O O O V Zr O O O O O O", "tags": "110111010000111101000011111101010110011010100010111110011111100110000001211121212222122121212111212211212112111221112111122221221122122221211122111111111111111111111111111", "positions_angstrom": [[6.924, 2.267, 12.08], [1.214, 1.552, 12.014], [5.738, 10.232, 6.409], [3.067, 1.824, 14.931], [2.398, 5.186, 10.982], [4.256, 1.27, 10.854], [6.43, 6.566, 7.637], [3.899, 5.88, 13.059], [1.25, 0.537, 7.522], [0.655, 1.933, 5.402], [3.642, 8.702, 6.847], [6.142, 5.999, 9.159], [3.763, 3.072, 14.24], [6.194, 5.828, 10.761], [10.078, 1.302, 9.197], [4.63, 9.346, 10.888], [0.728, 7.141, 8.038], [2.342, 2.153, 9.338], [9.621, 7.134, 5.492], [8.644, 1.46, 8.376], [10.139, 5.967, 7.796], [3.02, 0.403, 5.729], [3.696, 4.735, 11.895], [9.237, 9.578, 12.234], [7.74, 5.799, 11.321], [9.368, 2.946, 11.682], [10.531, 6.289, 11.721], [8.762, 0.422, 14.8], [0.461, 9.756, 5.296], [4.101, 7.841, 10.704], [0.999, 1.764, 8.559], [5.144, 4.608, 11.129], [2.16, 6.698, 7.386], [0.984, 7.22, 9.604], [8.606, 0.383, 11.514], [4.944, 6.432, 6.923], [1.363, 0.512, 5.906], [7.828, 2.215, 9.59], [8.706, 8.224, 11.558], [7.773, 0.113, 8.15], [3.287, 0.87, 9.621], [8.379, 9.39, 5.98], [5.363, 2.785, 14.125], [7.14, 9.61, 7.037], [4.124, 10.233, 6.787], [3.674, 7.267, 7.558], [5.484, 0.317, 13.023], [10.28, 2.947, 6.387], [1.476, 6.557, 10.993], [8.955, 6.668, 12.039], [1.621, -0.002, 11.765], [8.197, 1.94, 11.156], [3.202, 9.227, 20.271], [0.056, 8.493, 7.443], [9.87, 8.713, 5.99], [4.358, 0.039, 11.93], [0.359, 9.57, 12.135], [2.941, 10.244, 12.676], [2.643, 7.648, 11.441], [8.827, 9.557, 13.869], [2.829, 0.798, 18.872], [9.252, 5.818, 6.439], [8.962, 2.128, 6.925], [5.392, 7.101, 11.344], [6.259, 1.687, 13.416], [9.746, 4.379, 5.796], [3.961, 7.389, 9.153], [6.796, 8.162, 7.7], [7.65, 5.815, 6.845], [4.055, 0.388, 8.28], [0.745, 3.134, 7.702], [2.133, 10.323, 10.21], [5.449, 6.292, 23.049], [10.416, 1.516, 18.797], [3.232, 1.226, 16.836], [8.895, 5.16, 19.298], [5.448, 2.408, 24.522], [7.313, 7.944, 20.447], [3.699, 3.704, 24.152], [1.91, 7.713, 16.492], [1.949, 2.409, 24.524], [7.2, 8.955, 24.15], [10.699, -0.075, 22.764], [7.199, 2.454, 22.568], [0.927, 0.972, 16.433], [5.451, 7.66, 24.52], [5.449, 10.101, 24.574], [10.469, 6.545, 18.937], [3.697, 2.454, 22.567], [1.689, 5.3, 18.779], [3.699, 8.955, 24.15], [8.903, 1.222, 20.925], [7.197, 3.704, 24.152], [0.322, 2.691, 20.464], [5.586, 6.826, 20.907], [9.476, 2.959, 16.391], [3.699, -0.074, 22.76], [2.11, 3.674, 20.126], [8.947, 6.291, 23.05], [10.702, 7.705, 22.564], [1.838, 5.794, 16.902], [7.306, 9.404, 19.09], [10.699, 8.952, 24.151], [1.845, 1.353, 21.026], [3.7, 5.177, 22.763], [7.128, 8.121, 16.247], [5.454, 1.259, 20.912], [1.948, 6.29, 23.048], [8.956, 3.755, 20.739], [9.077, 9.005, 20.778], [5.232, 3.668, 20.333], [8.949, 7.66, 24.521], [8.948, 10.101, 24.579], [7.084, 2.629, 20.45], [7.201, 4.152, 18.946], [0.557, 9.501, 19.327], [10.7, 2.452, 22.57], [6.825, 1.235, 16.893], [10.682, 7.771, 20.466], [3.669, 2.202, 20.348], [5.089, 0.519, 16.6], [5.45, 1.041, 23.049], [3.7, 7.704, 22.565], [1.949, 4.85, 24.575], [5.448, 4.85, 24.577], [5.24, 4.303, 18.396], [1.949, 1.041, 23.052], [8.95, 2.41, 24.525], [7.528, 6.79, 18.756], [4.331, 2.593, 18.131], [8.945, 4.85, 24.578], [7.198, 5.177, 22.762], [1.903, 6.542, 20.836], [7.202, 7.705, 22.564], [1.948, 7.659, 24.519], [7.201, -0.071, 22.762], [1.95, 10.1, 24.577], [3.788, 7.266, 20.172], [10.698, 3.704, 24.154], [2.303, 7.715, 18.547], [3.761, 5.543, 19.017], [8.904, 6.522, 20.903], [8.951, 1.042, 23.053], [10.697, 5.177, 22.764], [3.55, 4.376, 15.188], [2.627, 9.653, 17.09], [8.649, 5.628, 16.519], [8.104, 4.027, 14.352], [0.695, 3.769, 13.575], [10.492, 8.152, 16.128], [6.305, 7.314, 17.564], [10.503, 4.048, 18.752], [8.858, 7.382, 15.466], [9.87, 1.392, 14.137], [8.176, 4.028, 15.936], [3.178, 6.041, 14.644], [0.422, 2.291, 17.253], [3.773, 7.322, 15.58], [6.701, 3.21, 16.564], [10.546, 2.494, 12.922], [5.752, 5.832, 17.031], [7.468, 1.48, 18.765], [1.923, 3.036, 17.359], [2.28, 9.638, 18.903], [8.961, -0.005, 19.369], [7.312, 1.193, 14.575], [3.335, 3.379, 12.692], [8.794, 6.676, 13.639], [5.088, 7.97, 18.527], [1.632, 6.565, 14.46], [8.583, 0.186, 16.381]]}, "run_times": ["melt and quench of 2 cells with the learned potential PET-MAD, 64 runs (171 atoms): 2,370 to 6,006 s each on 4 vCPUs (AMD EPYC, Intel Xeon).", "r²SCAN relaxation, 128 runs (171 atoms): 114 to 1,258 s each on 16 vCPUs (AMD EPYC, Intel Xeon).", "HSE06 single point, 3 runs (171 atoms): 1,173 to 1,382 s each on 16 vCPUs (Intel Xeon)."]}